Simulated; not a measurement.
{"formula": "Rb3PuF7", "space_group": "Cm", "property": "magnetic ground state among collinear orders", "method": {"name": "r²SCAN", "program": "dft", "known_error": "On compounds of Ce, Yb and the actinides in our tests, it told rightly whether a magnet has a net moment or is an antiferromagnet in 29 of 41, and gave moments to 30 of 43 that have no magnetic order."}, "notes": ["The moments are spins alone, and a site's is that within a sphere whose radius is about 0.4 of its atom's shortest bond.", "The values with spin–orbit coupling rest on a further run, with no atom moved and the spins started along c. All the others leave it out. A small change in an actinide's spin doesn't show that the coupling matters little.", "A partly filled 5f shell has several states in r²SCAN, and a calculation can end in one that is up to 0.1 eV per atom above the lowest, with another gap and another ranking of the magnetic orders.", "The moments on plutonium are the spins alone, without the orbital moment, which opposes the spin and is usually as large or larger. The real moments on plutonium, and their order, may be quite different, or they may vanish.", "r²SCAN puts the filled 5f levels of plutonium too high and the empty ones too low, so the real gap may be much wider than r²SCAN's, as it was by 1.5 to 2 eV in our tests of three dioxides.", "With spin–orbit coupling a gap in r²SCAN is usually too narrow, so it needn't be nearer the real one than the gap without."], "caution": "Some of these results are doubtful; see the notes after them.", "structure": {"cell": {"a": 8.993, "b": 8.6, "c": 7.395, "beta": 125.09}, "sites": [["Rb", "2a", 0, 0, 0], ["Rb", "4b", 0.0019, 0.265, 0.5154], ["Pu", "2a", 0.4581, 0, 0.9827], ["F", "2a", 0.152, 0, 0.7636], ["F", "2a", 0.3699, 0, 0.2089], ["F", "2a", 0.6305, 0, 0.8564], ["F", "4b", 0.1228, 0.3137, 0.2242], ["F", "4b", 0.3749, 0.2138, 0.778]], "relaxed_in": "r²SCAN", "starting_structure": "a calculated one from the Alexandria database"}, "values": {"magnetic_order": "ferromagnetic", "kind_of_order_is_decided_in_this_method": false, "net_moment_μB_per_formula_unit": 4.0, "magnetisation_T": 0.2, "site_moments_μB": {"Pu": 3.53}, "with_spin_orbit": {"sizes_of_spin_moments_μB": {"Pu": 3.38}, "net_spin_moment_μB_per_formula_unit": 3.85}, "without_it_on_the_same_k_points": {"sizes_of_spin_moments_μB": {"Pu": 3.53}, "net_spin_moment_μB_per_formula_unit": 4.0}, "list_of_orders": [{"order": "spins opposed in all of the Pu–Pu pairs at 6.22 Å and none at 7.40 Å", "energy_meV_per_magnetic_atom": -1.0}, {"order": "spins opposed in half of the Pu–Pu pairs at 6.22 Å and all at 7.40 Å", "energy_meV_per_magnetic_atom": -0.9}, {"order": "spins opposed in half of the Pu–Pu pairs at 6.22 Å and none at 7.40 Å", "energy_meV_per_magnetic_atom": -0.9}, {"order": "parallel spins", "energy_meV_per_magnetic_atom": 0}]}, "ground_state": {"method": "r²SCAN", "program": "dft", "energy_above_hull_meV_per_atom": 0}, "notes_on_the_results": {"notes": ["By their coarse meshes of k-points, the list's energies can be several meV off.", "The magnetic order is undecided, since the lowest states are too close to rank with confidence. One of them has opposed spins and no net moment, and the values are for another.", "This is the lowest state found from six collinear starts. The list's distances and energies, per Pu, are from rougher runs with fewer k-points, on the structure relaxed from parallel spins. With the full k-points, and relaxed only where that promised a gain, the best other state lies within 0.1 meV per Pu of it. The list leaves out further states, from +0.1 up."]}}